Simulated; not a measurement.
{"formula": "LuAg4", "space_group": "I4/m", "property": "electric field gradients and quadrupole couplings", "method": {"name": "r²SCAN", "program": "dft", "known_error": "In our tests on 74 crystals, 83 quadrupole couplings of various elements lay typically 10% from the measured ones, and within 25% four times in five, though small ones can be far off."}, "notes": ["The gradients are for atoms at rest. Vzz is the tensor's principal value of largest size. A coupling is the size of eQVzz/h, for the isotope's tabulated quadrupole moment Q (Stone, IAEA, INDC(NDS)-0833, 2021).", "Spin–orbit coupling is left out, which can move the gradients at and beside Lu. In our tests it moved some heavy elements' by next to nothing, and Bi's in Bi₂Se₃ by over half."], "caution": "Some of these results are doubtful; see the notes after them.", "structure": {"cell": {"a": 6.707, "c": 4.137}, "sites": [["Lu", "2a", 0, 0, 0], ["Ag", "8h", 0.1964, 0.4023, 0]], "relaxed_in": "r²SCAN", "starting_structure": "a measured one from the Crystallography Open Database"}, "values": {"sites": {"Lu": {"Vzz_1e21_V_per_m2": -6.58, "asymmetry": 0.0, "Vzz_axis": "along c", "isotope": "175Lu", "quadrupole_coupling_size_MHz": 556, "highest_NQR_line_MHz": 119}, "Ag": {"Vzz_1e21_V_per_m2": -4.59, "asymmetry": 0.5}}}, "ground_state": {"method": "r²SCAN", "program": "dft", "energy_above_hull_meV_per_atom": 0, "magnetic_order": "none"}, "notes_on_the_results": {"notes": ["At Ag, a coarser mesh of k-points may change the gradient by up to a quarter, or by 0.04 × 10²¹ V/m² where it is small."]}, "run_times": {"this_property": ["r²SCAN single point with electric field gradients (5 atoms, 4,320 k-points): 22 s on 16 vCPUs (AMD EPYC).", "r²SCAN single point with electric field gradients (5 atoms, 2,048 k-points): 35 s on 4 vCPUs (AMD EPYC).", "Together these used 8.2 vCPU-minutes."]}}